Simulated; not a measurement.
{"formula": "La3Ni6Ga2", "space_group": "Im-3m", "property": "electric field gradients and quadrupole couplings", "method": {"name": "r²SCAN", "program": "our DFT code", "known_error": "In our tests on 74 crystals, 83 quadrupole couplings of various elements lay typically 10% from the measured ones, and within 25% four times in five, though small ones can be far off."}, "notes": ["The gradients are for atoms at rest. Vzz is the tensor's principal value of largest size. A coupling is the size of eQVzz/h, for the isotope's tabulated quadrupole moment Q (Stone, IAEA, INDC(NDS)-0833, 2021).", "The gradient at Ni is less sure than the known error says. In our repeats of gradients over 0.3 × 10²¹ V/m² that passed our other checks, our DFT code's and VASP's sizes differed by over a quarter at 17 of 48 sites of Ni and 12 of 44 of Ir, against 4% of all others."], "caution": "Some of these results are doubtful; see the notes after them.", "structure": {"cell": {"a": 9.081}, "sites": [["La", "12e", 0.2909, 0, 0], ["Ni", "24h", 0, 0.3364, 0.3364], ["Ga", "8c", 0.25, 0.25, 0.25]], "relaxed_in": "r²SCAN", "starting_structure": "a calculated one from the Alexandria database"}, "values": {"sites": {"La": {"Vzz_1e21_V_per_m2": 18.6, "asymmetry": 0.0, "isotope": "139La", "quadrupole_coupling_size_MHz": 92.5, "highest_NQR_line_MHz": 19.8}, "Ni": {"Vzz_1e21_V_per_m2": -2.57, "asymmetry": 0.27, "isotope": "61Ni", "quadrupole_coupling_size_MHz": 10.1, "highest_NQR_line_MHz": 5.1}, "Ga": {"Vzz_1e21_V_per_m2": 1.77, "asymmetry": 0.0, "Vzz_axis": "along ⟨111⟩", "isotope": "69Ga", "quadrupole_coupling_size_MHz": 7.3, "highest_NQR_line_MHz": 3.65}}}, "ground_state": {"method": "r²SCAN", "program": "our DFT code", "energy_above_hull_meV_per_atom": 55, "magnetic_order": "none"}, "notes_on_the_results": {"notes": ["Among the atoms of Ga, Vzz lies along 4 different directions.", "By Löwdin's projections, Ga's p orbital along the axis of Vzz holds 0.82 electrons, and the two across it 0.86 each on average. These counts move charge from anions to cations, so they compare only between sites with like neighbours, and to about 0.03 electron. In our tests an imbalance of under 0.2 electron followed the gradient poorly.", "At La and Ni, a coarser mesh of k-points may change the gradient by up to a quarter, or by 0.04 × 10²¹ V/m² where it is small."]}, "run_times": {"this_property": ["Our DFT code, r²SCAN single point with electric field gradients, 2 runs (22 atoms): 16 s (7×7×7 k-mesh) and 24 s (8×8×8 k-mesh) on 16 vCPUs (Intel Xeon).", "Our DFT code, r²SCAN single point (22 atoms, 7×7×7 k-mesh): 17 s on 16 vCPUs (Intel Xeon).", "Together these used 15 vCPU-minutes."]}}